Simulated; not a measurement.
{"formula": "YCuSi", "space_group": "P6_3/mmc", "property": "orbital make-up of the electronic states", "method": {"name": "r²SCAN, with Löwdin's projections of the states", "program": "our DFT code", "known_error": "In our tests on 61 crystals, our DFT code and VASP agreed within 0.05 eV on a centre and 1 point on a share nine times in ten, but another choice of orbitals often changes a share by 10 to 60% of itself, and typically moves a centre by 0.1 eV, or by 0.3 for an early metal's d and 0.7 for a metal's p."}, "notes": ["Our DFT code projects the states on free atoms' orbitals, made orthogonal by Löwdin's method, and our own script averages over energy, so counts and shares are approximate.", "A shell's centre is the mean energy of the middle 80% of its filled states, over all its element's atoms, and its marks are the means around their 10% and 90% points. Its count includes its share of the bonds, so a formally empty shell has one too.", "Energies are from the Fermi level, and states are counted down to −12 eV, or −17 for Y 4d and Si 3p. A shell may have gaps between its marks, so its centre is a mean and needn't be a level. Weight in a distant band can pull a mark far out, and the centre too.", "Densities of states are of both spins, and are converged to about 5%, except beside narrow peaks and in dips. Those at the Fermi level are averaged over about 0.1 eV, so beside a steep edge they take in its tail.", "The rest of the states lies in shells that aren't named, such as most elements' outer s, or in no orbital, as between the atoms. Most metals' empty p shells aren't projected on, so their neighbours' counts and shares take in part of that weight.", "The d shell of Y is wide enough to take in part of the neighbours' states, so its weight in the filled states and at the Fermi level can be too high."], "structure": {"cell": {"a": 4.098, "c": 7.679}, "sites": [["Y", "2a", 0, 0, 0], ["Cu", "2c", "1/3", "2/3", 0.25], ["Si", "2d", "1/3", "2/3", 0.75]], "relaxed_in": "r²SCAN", "starting_structure": "a calculated one from the Open Quantum Materials Database"}, "values": {"filled_shells": {"Y 4d": {"electrons_per_atom": 2.1, "centre_eV": -2.71, "lower_mark_eV": -7.2, "upper_mark_eV": -0.6}, "Cu 3d": {"electrons_per_atom": 9.7, "centre_eV": -3.64, "lower_mark_eV": -4.4, "upper_mark_eV": -2.6}, "Si 3p": {"electrons_per_atom": 3.5, "centre_eV": -2.64, "lower_mark_eV": -5.0, "upper_mark_eV": -0.8}}, "states_at_the_fermi_level_per_eV_per_atom": 0.41, "mean_states_per_eV_per_atom_in_ranges_from_the_fermi_level": {"−1.5 to 0 eV": 0.54, "−0.3 to 0 eV": 0.19, "0 to 0.3 eV": 0.64, "0 to 1.5 eV": 0.42}, "shares_at_the_fermi_level_percent": {"Y 4d": 66, "Si 3p": 13, "Cu 3d": 6, "the rest": 16}, "states_at_the_fermi_level_per_eV_per_atom_of_its_element": {"Y 4d": 0.81, "Cu 3d": 0.069, "Si 3p": 0.16}}, "ground_state": {"method": "r²SCAN", "program": "our DFT code", "energy_above_hull_meV_per_atom": 0, "magnetic_order": "none"}, "notes_on_the_results": {"notes": ["Within 1.5 eV of the Fermi level the density of states, per eV and atom and averaged over about 0.1 eV, is highest (1.08) at −0.95 eV. It stays above half of that from −1.93 to −0.73 eV, which reaches beyond those 1.5 eV. Within 1.5 eV of the Fermi level it is lowest (0.14) at −0.20 eV.", "The remaining notes are on the crystal's structure and ground state.", "The crystal's relaxation began in space group Pnma with 12 atoms in the primitive cell, and ended within 0.03 Å of the higher symmetry of space group P6_3/mmc.", "An estimate puts this formula's other structure higher. It rests on a stored DFT result in ABINIT's r²SCAN, shifted by a fit to the scale of our DFT code's r²SCAN. Only the shift depends on a structure that a learned potential relaxed."]}, "run_times": {"this_property": ["Our DFT code, r²SCAN single point with density of states (6 atoms, 500 k-points, 3,249-point k-mesh for the density of states): 45 s on 4 vCPUs (Intel Xeon)."]}}